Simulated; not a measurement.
{"formula": "TiRhCuGa", "space_group": "F-43m", "property": "orbital make-up of the electronic states", "method": {"name": "r²SCAN, with Löwdin's projections of the states", "program": "our DFT code", "known_error": "In our tests on 61 crystals, our DFT code and VASP agreed within 0.05 eV on a centre and 1 point on a share nine times in ten, but another choice of orbitals often changes a share by 10 to 60% of itself, and typically moves a centre by 0.1 eV, or by 0.3 for an early metal's d and 0.7 for a metal's p."}, "notes": ["Our DFT code projects the states on free atoms' orbitals, made orthogonal by Löwdin's method, and our own script averages over energy, so counts and shares are approximate.", "A shell's centre is the mean energy of the middle 80% of its filled states, over all its element's atoms, and its marks are the means around their 10% and 90% points. Its count includes its share of the bonds, so a formally empty shell has one too.", "Energies are from the Fermi level, and states are counted down to −12 eV, or −17 for Ti 3d, Ga 4s and Ga 4p. A shell may have gaps between its marks, so its centre is a mean and needn't be a level. Weight in a distant band can pull a mark far out, and the centre too.", "Densities of states are of both spins, and are converged to about 5%, except beside narrow peaks and in dips. Those at the Fermi level are averaged over about 0.1 eV, so beside a steep edge they take in its tail.", "The rest of the states lies in shells that aren't named, such as most elements' outer s, or in no orbital, as between the atoms. Most metals' empty p shells aren't projected on, so their neighbours' counts and shares take in part of that weight."], "values": {"filled_shells": {"Ti 3d": {"electrons_per_atom": 2.8, "centre_eV": -2.28, "lower_mark_eV": -5.2, "upper_mark_eV": -0.2}, "Rh 4d": {"electrons_per_atom": 8.4, "centre_eV": -3.04, "lower_mark_eV": -4.9, "upper_mark_eV": -1.4}, "Cu 3d": {"electrons_per_atom": 9.7, "centre_eV": -3.54, "lower_mark_eV": -4.4, "upper_mark_eV": -2.3}, "Ga 4s": {"electrons_per_atom": 1.2, "centre_eV": -7.49, "lower_mark_eV": -9.0, "upper_mark_eV": -2.6}, "Ga 4p": {"electrons_per_atom": 2.7, "centre_eV": -3.52, "lower_mark_eV": -6.0, "upper_mark_eV": -0.5}}, "states_at_the_fermi_level_per_eV_per_atom": 0.75, "mean_states_per_eV_per_atom_in_ranges_from_the_fermi_level": {"−1.5 to 0 eV": 0.55, "−0.3 to 0 eV": 0.75, "0 to 0.3 eV": 0.79, "0 to 1.5 eV": 0.59}, "shares_at_the_fermi_level_percent": {"Ti 3d": 52, "Rh 4d": 16, "Ga 4p": 15, "Cu 3d": 10, "Ga 4s": 1, "the rest": 6}, "states_at_the_fermi_level_per_eV_per_atom_of_its_element": {"Ti 3d": 1.54, "Rh 4d": 0.48, "Cu 3d": 0.31, "Ga 4s": 0.032, "Ga 4p": 0.45}}, "structure": {"cell": {"a": 6.043}, "sites": [["Ti", "4a", 0, 0, 0], ["Rh", "4c", 0.25, 0.25, 0.25], ["Cu", "4d", 0.75, 0.75, 0.75], ["Ga", "4b", 0.5, 0.5, 0.5]], "relaxed_in": "r²SCAN", "starting_structure": "a calculated one from the Open Quantum Materials Database"}, "ground_state": {"method": "r²SCAN", "program": "our DFT code", "energy_above_hull_meV_per_atom": 60, "magnetic_order": "none"}, "notes_on_the_results": {"notes": ["Within 1.5 eV of the Fermi level the density of states, per eV and atom and averaged over about 0.1 eV, is highest (1.70) at the upper end of that range. Within 1.5 eV of the Fermi level it is lowest (0.056) at +0.45 eV."]}, "run_times": {"this_property": ["Our DFT code, r²SCAN single point with density of states (4 atoms, 10×10×10 k-mesh, 19×19×19 k-mesh for the density of states): 39 s on 4 vCPUs (Intel Xeon)."]}}